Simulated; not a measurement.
{"formula": "CrFe4Co", "space_group": "P4/mmm", "property": "magnetocrystalline anisotropy and orbital moments", "method": {"name": "r²SCAN with spin–orbit coupling, in the projected form, by second variation, summed by tetrahedra", "program": "dft", "known_error": "On 20 ferromagnetic metals in our tests, given their measured structures and orders, it had the measured easy direction for 16 and the anisotropy constant within a factor of two for 10, but another order can reverse its sign. r²SCAN has no unique form for spins that can tilt. On 60 random magnets with small cells, in the DFT code but with smearing, older PAW data and coarser k-meshes, the spin–orbit part in its multicollinear form, which we trust less, differed from the projected form's by a median of 21%, and had the other sign for 6. In the projected form, second variation came within 10% of self-consistent runs for 56 of the 58 of those that had both."}, "notes": ["The anisotropy is for 0 K, and includes the dipolar energy. We haven't tested the orbital moments against measurements.", "The remaining notes are on the crystal's structure and ground state.", "r²SCAN puts the magnetic metals Cr, Fe and Co too low in energy beside many of their compounds, so one that has been made can seem unstable, most of all where that element is among its competing phases.", "r²SCAN can give a metal moments that are too large, or that the real one lacks, and can choose the wrong order."], "structure": {"cell": {"a": 2.843, "c": 8.655}, "sites": [["Cr", "1a", 0, 0, 0], ["Fe", "2g", 0, 0, 0.3378], ["Fe", "2h", 0.5, 0.5, 0.1679], ["Co", "1d", 0.5, 0.5, 0.5]], "relaxed_in": "r²SCAN", "starting_structure": "a calculated one from the Alexandria database"}, "values": {"anisotropy_constant_MJ_per_m3": -0.25, "anisotropy_energy_meV_per_magnetic_atom": -0.018, "easy_plane_at_right_angles_to": "c", "direction_is_clear_of_the_k_point_error": true, "field_that_turns_it_out_of_the_plane_T": 0.32, "spin_magnetisation_T": 1.92, "orbital_moments_μB": {"spins along c": {"Cr": -0.003, "Fe1": 0.053, "Fe2": 0.049, "Co": 0.067}, "spins along a": {"Cr": -0.008, "Fe1": 0.052, "Fe2": 0.049, "Co": 0.069}}}, "ground_state": {"method": "r²SCAN", "program": "dft", "energy_above_hull_meV_per_atom": 114, "magnetic_order": "ferrimagnetic"}, "notes_on_the_results": {"notes": ["In the calculated order, spins are parallel out to 2.45 Å, and opposed in all of the Cr–Fe2 pairs at 2.48 Å and in none of the Fe1–Fe2 pairs at 2.49 Å. An element's sites are numbered as they come in the structure. The real crystal's pattern can be another.", "Spin–orbit coupling is added to the collinear state by second variation. In r²SCAN the spin moments within atomic spheres are Cr −1.14, Fe1 2.94, Fe2 2.76, Co 1.97 μB. The magnetic atoms are taken to be those of Cr, Fe1, Fe2 and Co.", "The spins lie in the plane at right angles to c. Along c they cost 0.0179 meV per magnetic atom more, so K = −0.245 MJ/m³, to within about 0.018 from the k-points and how they are summed.", "In meV per magnetic atom, the energy along a less that along c is made of +0.0036 from spin–orbit coupling in second variation with smearing, +0.0024 from removing the smearing and −0.0239 from the dipolar fields between the atoms (without a sample's shape). Half the change in each element's spin–orbit energy is Cr +0.0053, Fe −0.0028, Co +0.0006. That splits what two elements cause together equally between them, and would add up to the first part if second order were exact. The shares leave out what removing the smearing adds, so they are at best a rough guide to which element causes the anisotropy.", "Orbital moments are means over a site's atoms, projected on orthogonalised (Löwdin) atomic orbitals, in second variation, and positive where parallel to the atom's spin.", "As a magnet it has no easy axis, and so no magnetic hardness.", "The dipolar part is summed over the spin density of the run without spin–orbit coupling. It leaves out each atom's field on itself, taking an atom to be all the points that lie nearest to it. With touching spheres as the atoms, it would be −0.0233 meV per magnetic atom, in place of −0.0239.", "In its projected form, r²SCAN sees the spin density only along the direction that is being tested, so a tilt of the spins away from that direction has no exchange field.", "The finest k-mesh has 3,888 points. The directions' energies are summed on it by tetrahedra, which have no smearing but converge more slowly with the k-mesh. The density, the spin and orbital moments and the elements' shares have a Gaussian smearing of 0.1 eV. The PAW data and the cutoff, of 561 eV, are the defaults of the DFT code."]}, "run_times": {"this_property": ["r²SCAN single point (6 atoms, 486 k-points, spin-polarised): 19 s on 4 vCPUs (Intel Xeon).", "NumPy and SciPy, dipolar sum over the spin density: 3 s on 4 vCPUs (Intel Xeon).", "r²SCAN single point with force-theorem magnetic anisotropy, continued from the converged state (6 atoms, 486 k-points, 3,888-point k-mesh for the non-self-consistent bands, spin-polarised): 2.0 min on 4 vCPUs (Intel Xeon).", "Together these used 9.5 vCPU-minutes."]}}